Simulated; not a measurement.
{"material": "amorphous SiO₂/largely crystalline HfO₂ with an oxide layer of 50% Lu and 50% Sr", "family": "dipole layers between amorphous silica and largely crystalline hafnia", "design": {"dopant": "Sr", "codopant": "Lu", "share": 50}, "added_cations_1e14_per_cm2": {"Lu": 3.63, "Sr": 3.63}, "method": "Learned potentials made this structure. NEP89 quenched the two films, and PET-MAD relaxed them, and then, with every mass set to 25 u, melted the middle of the stack at 5000 K, held it at 3200 K for 4.5 ps, cooled it to 1400 K in 9 ps and then to 100 K, and relaxed it. r²SCAN at 500 eV (PAW, Γ point, dipole correction) then relaxed it for up to 12 steps, towards 0.12 eV/Å. Atoms tagged 0 stayed where the potentials put them, and those tagged 2 moved as one body. The undoped stacks' and crystalline oxides' values were calculated beforehand in the DFT code, with the same PAW files. A threshold shift is the vacuum step of a blank, which is the same stack with a layer of HfO₂, less this stack's.", "check_against_measurements": "This method missed its check: for six elements, differences between mean shifts were 0.32 V off, where 0.25 was allowed and predicting no change gives 0.44. That supports a large change's direction, and not its size. The other quantities are unchecked. No measured shift was compared for Lu. Measured with Sr alone, in other stacks: the most negative of five caps of unknown dose (Kirsch et al., Applied Physics Letters, 2008), whose shifts were 0.25 to 0.6 V in size (Sivasubramani et al., VLSI Symposium 2007).", "limits": "There is no silicon channel, gate metal or fixed charge, and the layer was put at the interface by hand. The potentials have no explicit long-range electrostatics. PET-MAD's energies favour large dipoles more than r²SCAN's do, so it probably exaggerates differences between layers. The slab's free faces can set its gap. The melt's height is fixed by an assumed volume for each oxide, which the added thickness mostly repeats.", "note": "This is one small glass. Its step scatters from glass to glass by 0.6 to 1.2 V, depending on the layer, so only the mean of many is a prediction. A state's shares are as the DFT code divides it among the atoms, and another division would give other shares.", "zero_of_the_shifts": "The blank only adds HfO₂ to HfO₂, which should shift nothing, yet its vacuum step lies 0.26 ± 0.05 V from that of the stack with no layer, for an unknown cause. So the zero of these shifts is unsure by about that much, and those from the blank were mostly more negative than the measured ones.", "threshold_shift_of_all_cells_V": {"mean": -0.801, "standard_error": 0.08, "cells": 128, "mean_from_the_stack_with_no_layer": -0.537}, "r2SCAN": {"vacuum_step_hafnia_less_silica_eV": -1.528, "slab_gap_eV": 3.786, "highest_filled_state_shares": {"O": 0.87, "Si": 0.02, "Hf": 0.0, "Sr": 0.01, "Lu": 0.09}, "lowest_empty_state_shares": {"O": 0.39, "Si": 0.0, "Hf": 0.61, "Sr": 0.0, "Lu": 0.0}, "threshold_shift_V": 0.106, "largest_force_left_eV_per_angstrom": 0.072, "dopants": {"Lu": {"effective_coordination_number": 4.86, "oxygen_bond_angstrom": 2.2, "share_of_its_oxygens_on_Si": 0.44, "share_of_its_oxygens_on_Hf": 0.67}, "Sr": {"effective_coordination_number": 4.25, "oxygen_bond_angstrom": 2.504, "share_of_its_oxygens_on_Si": 0.86, "share_of_its_oxygens_on_Hf": 0.21}}, "Si_O_Si_bridges": 41, "oxygens_on_one_Si": 15, "O_O_bonds": 0}, "structure_from_the_learned_potentials": {"cell_angstrom": [10.5, 10.5, 29.0], "elements": "O O Si O O O O O O Si Si O Si Si Si O O O Si O O O Si O O O Si Si O O Si O O O Si O Si O O Si O O O O O Si O Si O Si Si O O Si Si Si O O O O O Si O O O O Si Si O O O O Hf Hf O Hf O O Hf O Hf O O Hf Hf O Hf O Hf O O O O O O Hf O O O O O Hf O Hf O O Hf Hf O O Hf O O O O O O O O O Hf O O O O Hf O O Hf Hf Hf O O Hf O Hf Hf O O O O O Hf O Sr O Sr Lu O O Lu O O Sr Sr O Lu O O Lu O O", "tags": "100001000111110101000100000111101001000111011101100111001001000100101010111212121111222121222211111122111121212122212122121122121111222222221122111111111111111111", "positions_angstrom": [[5.057, 4.361, 10.041], [2.27, 1.735, 8.297], [4.449, 5.534, 6.1], [8.019, 7.15, 5.107], [8.524, 3.012, 6.332], [0.267, 4.823, 10.413], [5.318, 6.712, 5.359], [0.569, 9.319, 8.547], [6.514, 10.289, 7.597], [3.13, 0.834, 9.397], [0.07, 6.905, 14.983], [6.076, 8.551, 9.801], [2.702, 1.992, 12.166], [3.015, 7.323, 15.45], [6.81, 8.898, 8.415], [2.808, 3.029, 13.61], [5.598, 1.404, 5.734], [8.358, 9.02, 9.007], [6.651, 0.181, 5.999], [6.735, 7.722, 7.305], [9.37, 0.597, 7.751], [0.779, 7.326, 10.648], [8.494, 4.187, 7.444], [1.124, 5.967, 8.223], [9.398, 8.479, 6.798], [2.342, 7.92, 7.076], [1.857, 1.486, 6.71], [9.868, 3.458, 10.092], [4.706, 1.114, 9.748], [1.894, 3.382, 16.441], [7.659, 2.837, 12.044], [7.057, 4.287, 8.145], [4.14, 5.23, 12.378], [2.818, 5.676, 6.006], [5.484, 4.293, 8.489], [4.579, 2.748, 16.557], [4.62, 2.615, 6.232], [8.17, 0.663, 5.562], [8.886, 5.684, 7.028], [6.64, 8.798, 11.391], [9.477, 6.864, 13.842], [8.196, 9.012, 11.634], [1.88, 10.378, 6.478], [2.837, 5.782, 10.229], [1.446, 1.179, 12.899], [1.247, 6.023, 9.858], [4.791, 5.529, 7.695], [1.705, 4.955, 16.381], [6.825, 1.775, 11.111], [1.972, 9.331, 7.711], [1.638, 6.504, 6.756], [8.526, 3.85, 11.054], [8.459, 5.76, 17.949], [3.702, 4.59, 10.955], [9.27, 1.555, 6.428], [6.573, 7.714, 5.685], [3.015, 5.686, 15.708], [0.367, 1.914, 6.151], [4.869, 4.063, 5.5], [4.414, 1.737, 12.354], [4.868, 2.918, 7.834], [9.285, 6.987, 6.146], [3.149, 9.836, 8.703], [6.151, 7.495, 12.208], [9.59, 3.572, 8.472], [6.321, 9.27, 5.213], [5.384, 1.05, 11.227], [9.541, 9.507, 8.054], [2.477, 0.769, 10.862], [3.066, 2.214, 5.912], [2.779, 3.271, 11.054], [0.346, 6.641, 5.754], [6.052, 3.885, 16.979], [8.407, 4.659, 19.783], [1.326, 0.785, 18.223], [3.16, 0.748, 22.356], [6.639, 0.25, 20.109], [8.41, 9.84, 21.877], [4.725, 9.988, 19.703], [6.659, 7.434, 23.89], [8.225, 1.083, 14.848], [10.095, 3.461, 19.075], [10.192, 5.893, 20.1], [8.995, 2.332, 17.707], [10.16, 5.995, 22.367], [3.156, 4.621, 23.84], [8.413, 3.331, 23.463], [3.171, 7.932, 16.956], [4.911, 8.582, 23.461], [8.427, 8.137, 19.026], [1.411, 7.112, 22.074], [4.909, 1.866, 22.07], [4.91, 7.114, 22.072], [3.158, 9.872, 23.824], [0.428, 5.342, 15.444], [8.447, 9.993, 19.717], [10.346, 2.044, 10.51], [0.454, 8.791, 18.573], [10.108, 7.673, 16.36], [10.131, 0.397, 20.308], [10.158, 7.434, 23.89], [3.16, 5.995, 22.367], [3.182, 0.658, 20.262], [1.45, 4.393, 19.712], [4.437, 0.203, 17.82], [2.659, 3.128, 18.981], [6.659, 5.998, 22.364], [2.988, 1.782, 17.465], [10.164, 2.181, 23.883], [7.388, 3.336, 18.684], [8.41, 8.585, 23.462], [5.362, 8.102, 19.202], [8.415, 4.59, 21.884], [1.414, 1.865, 22.065], [1.406, 9.837, 21.876], [6.946, 5.937, 20.188], [6.662, 9.877, 23.833], [4.197, 7.995, 14.587], [4.916, 9.838, 21.878], [10.165, 4.624, 23.841], [1.478, 10.069, 19.765], [3.16, 2.178, 23.89], [5.973, 4.92, 15.348], [9.631, 10.227, 14.803], [4.906, 4.588, 21.884], [4.91, 3.331, 23.465], [1.568, 7.608, 14.684], [6.661, 4.624, 23.835], [3.689, 6.988, 18.726], [6.796, 6.982, 18.303], [10.089, 7.037, 18.308], [3.011, 8.676, 19.64], [8.409, 7.114, 22.073], [10.162, 0.746, 22.357], [6.66, 2.184, 23.886], [1.41, 8.581, 23.461], [6.66, 0.748, 22.358], [3.163, 7.432, 23.893], [10.16, 9.875, 23.832], [8.412, 1.865, 22.07], [1.386, 5.656, 17.885], [2.882, 5.843, 20.129], [1.413, 3.33, 23.463], [1.41, 4.586, 21.882], [6.975, 6.959, 14.443], [8.806, 0.384, 17.937], [3.724, 7.681, 12.006], [1.232, 2.143, 14.698], [5.222, 5.671, 18.005], [6.483, 8.02, 16.634], [5.141, 9.526, 16.052], [6.666, 3.687, 12.944], [10.007, 1.893, 16.062], [10.238, 0.064, 11.646], [9.097, 6.64, 11.471], [2.189, 0.686, 15.86], [4.792, 3.824, 13.855], [7.56, 2.601, 16.253], [6.567, 0.058, 15.002], [0.293, 10.144, 16.59], [8.593, 1.89, 13.038], [5.589, 10.019, 11.772]]}, "structure_after_r2SCAN": {"cell_angstrom": [10.5, 10.5, 29.0], "elements": "O O Si O O O O O O Si Si O Si Si Si O O O Si O O O Si O O O Si Si O O Si O O O Si O Si O O Si O O O O O Si O Si O Si Si O O Si Si Si O O O O O Si O O O O Si Si O O O O Hf Hf O Hf O O Hf O Hf O O Hf Hf O Hf O Hf O O O O O O Hf O O O O O Hf O Hf O O Hf Hf O O Hf O O O O O O O O O Hf O O O O Hf O O Hf Hf Hf O O Hf O Hf Hf O O O O O Hf O Sr O Sr Lu O O Lu O O Sr Sr O Lu O O Lu O O", "tags": "100001000111110101000100000111101001000111011101100111001001000100101010111212121111222121222211111122111121212122212122121122121111222222221122111111111111111111", "positions_angstrom": [[5.062, 4.351, 10.043], [2.27, 1.735, 8.297], [4.449, 5.534, 6.1], [8.019, 7.15, 5.107], [8.524, 3.012, 6.332], [0.231, 4.827, 10.416], [5.318, 6.712, 5.359], [0.569, 9.319, 8.547], [6.514, 10.289, 7.597], [3.11, 0.831, 9.394], [-0.18, 6.95, 14.837], [6.012, 8.574, 9.757], [2.584, 1.973, 12.102], [2.737, 7.402, 15.288], [6.81, 8.898, 8.415], [2.59, 3.067, 13.492], [5.598, 1.404, 5.734], [8.361, 9.008, 9.017], [6.651, 0.181, 5.999], [6.735, 7.722, 7.305], [9.37, 0.597, 7.751], [0.824, 7.306, 10.661], [8.494, 4.187, 7.444], [1.124, 5.967, 8.223], [9.398, 8.479, 6.798], [2.342, 7.92, 7.076], [1.857, 1.486, 6.71], [9.819, 3.475, 10.099], [4.668, 1.158, 9.755], [1.643, 3.452, 16.282], [7.569, 2.915, 12.022], [7.057, 4.287, 8.145], [4.054, 5.177, 12.361], [2.818, 5.676, 6.006], [5.484, 4.293, 8.489], [4.312, 2.813, 16.352], [4.62, 2.615, 6.232], [8.17, 0.663, 5.562], [8.886, 5.684, 7.028], [6.475, 8.79, 11.367], [9.224, 6.898, 13.705], [8.031, 8.977, 11.64], [1.88, 10.378, 6.478], [2.826, 5.737, 10.181], [1.341, 1.126, 12.841], [1.241, 5.996, 9.85], [4.791, 5.529, 7.695], [1.458, 5.025, 16.236], [6.755, 1.799, 11.137], [1.972, 9.331, 7.711], [1.638, 6.504, 6.756], [8.45, 3.898, 11.017], [8.158, 5.842, 17.77], [3.678, 4.547, 10.923], [9.27, 1.555, 6.428], [6.573, 7.714, 5.685], [2.76, 5.77, 15.57], [0.367, 1.914, 6.151], [4.869, 4.063, 5.5], [4.318, 1.76, 12.372], [4.868, 2.918, 7.834], [9.285, 6.987, 6.146], [3.149, 9.836, 8.703], [5.904, 7.499, 12.127], [9.59, 3.572, 8.472], [6.321, 9.27, 5.213], [5.306, 1.081, 11.244], [9.541, 9.507, 8.054], [2.44, 0.744, 10.844], [3.066, 2.214, 5.912], [2.745, 3.233, 10.962], [0.346, 6.641, 5.754], [5.763, 3.934, 16.913], [8.116, 4.77, 19.618], [1.037, 0.88, 18.077], [2.869, 0.839, 22.177], [6.36, 0.332, 19.927], [8.118, 9.931, 21.698], [4.443, 10.074, 19.521], [6.367, 7.526, 23.712], [7.981, 1.202, 14.771], [9.829, 3.576, 18.921], [9.899, 6.003, 19.936], [8.734, 2.411, 17.597], [9.868, 6.087, 22.188], [2.864, 4.713, 23.662], [8.122, 3.422, 23.285], [2.849, 8.039, 16.783], [4.62, 8.674, 23.282], [8.114, 8.216, 18.839], [1.12, 7.203, 21.896], [4.617, 1.957, 21.891], [4.619, 7.205, 21.894], [2.866, 9.963, 23.645], [0.175, 5.394, 15.302], [8.161, 10.064, 19.538], [10.281, 2.064, 10.542], [0.132, 8.871, 18.456], [9.879, 7.742, 16.206], [9.832, 0.497, 20.134], [9.867, 7.525, 23.711], [2.869, 6.086, 22.188], [2.9, 0.746, 20.084], [1.181, 4.478, 19.539], [4.164, 0.286, 17.639], [2.398, 3.221, 18.821], [6.368, 6.089, 22.185], [2.708, 1.85, 17.304], [9.872, 2.272, 23.705], [7.114, 3.39, 18.596], [8.119, 8.677, 23.283], [5.069, 8.201, 18.999], [8.124, 4.681, 21.705], [1.123, 1.957, 21.886], [1.114, 9.928, 21.698], [6.653, 6.035, 20.013], [6.371, 9.969, 23.654], [3.912, 8.071, 14.421], [4.624, 9.93, 21.699], [9.873, 4.715, 23.662], [1.188, 10.157, 19.603], [2.869, 2.269, 23.712], [5.752, 4.95, 15.298], [9.36, 10.319, 14.686], [4.614, 4.679, 21.706], [4.618, 3.422, 23.286], [1.301, 7.648, 14.495], [6.369, 4.716, 23.656], [3.379, 7.078, 18.55], [6.48, 7.071, 18.106], [9.778, 7.119, 18.152], [2.726, 8.77, 19.466], [8.117, 7.206, 21.894], [9.87, 0.838, 22.178], [6.368, 2.275, 23.708], [1.119, 8.672, 23.283], [6.368, 0.84, 22.18], [2.871, 7.523, 23.714], [9.868, 9.967, 23.653], [8.12, 1.956, 21.892], [1.135, 5.729, 17.732], [2.598, 5.941, 19.973], [1.121, 3.421, 23.284], [1.119, 4.677, 21.703], [6.743, 6.896, 14.291], [8.518, 0.45, 17.768], [3.48, 7.641, 11.892], [0.937, 2.227, 14.531], [4.91, 5.756, 17.864], [6.198, 8.097, 16.426], [4.858, 9.616, 15.845], [6.561, 3.714, 12.951], [9.736, 1.996, 15.952], [9.981, 0.112, 11.722], [9.041, 6.704, 11.335], [1.888, 0.766, 15.732], [4.619, 3.735, 13.845], [7.299, 2.696, 16.163], [6.288, 0.236, 14.88], [0.024, 10.206, 16.46], [8.551, 2.007, 13.007], [5.489, 10.048, 11.756]]}, "run_times": ["melt and quench of 2 cells with the learned potential PET-MAD, 64 runs (162 atoms): 1,963 to 6,374 s each on 4 vCPUs (AMD EPYC, Intel Xeon).", "r²SCAN relaxation, 128 runs (162 atoms): 132 to 959 s each on 16 vCPUs (AMD EPYC, Intel Xeon).", "HSE06 single point, 4 runs (162 atoms): 443 to 1,154 s each on 16 vCPUs (AMD EPYC, Intel Xeon)."]}